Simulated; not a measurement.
{"formula": "V6(P3O10)(P2O7)2", "space_group": "P2_1/m", "property": "relaxed structure and formation energy", "method": {"name": "r²SCAN+U (U = 1 eV on V)", "program": "dft", "known_error": "On oxides and halides with a U in our tests, it missed measured formation enthalpies by 0.03 eV per atom and volumes by 1% on average. Its competing phases and elements may have used any of our builds. Put on one zero, their energies agreed within 0.13 meV per atom in nine of ten, but about one magnetic run in fifty ended in another state."}, "notes": ["A learned potential took the relaxation's first steps, and DFT finished it. No distortion of lower symmetry was looked for, except any that an order of spins or orbitals brings, so the crystal may be unstable against one.", "The hull is built from a list of measured and predicted phases of these elements, in the same method. Most of those were relaxed by a learned potential and then loosely by DFT, which in a few left the potential's cell as it was.", "The energies of the metals with a U, and of O₂, F₂ and Cl₂, each have a shift that is fitted to measured formation enthalpies.", "The states at the Fermi level are averaged over about 0.1 eV.", "A label such as V1 counts that element's sites, in the structure's order.", "The formation energy is relative to V's fitted energy, black P (measured enthalpies usually start from red P or else from white P, which lies higher) and O₂'s fitted energy.", "r²SCAN+U can choose the wrong magnetic order, or give one to a crystal that really has none."], "caution": "Some of these results are doubtful; see the notes after them.", "structure": {"cell": {"a": 5.235, "b": 26.477, "c": 6.502, "beta": 106.69}, "sites": [["V", "4f", 0.1058, 0.1861, 0.27], ["V", "4f", 0.1762, 0.047, 0.689], ["V", "4f", 0.2063, 0.5991, 0.0903], ["P", "2e", 0.535, 0.25, 0.0866], ["P", "4f", 0.2387, 0.1684, 0.7992], ["P", "4f", 0.2904, 0.0231, 0.2016], ["P", "4f", 0.3346, 0.6082, 0.6242], ["O", "2e", 0.3447, 0.25, 0.2237], ["O", "2e", 0.8301, 0.25, 0.201], ["O", "4f", 0.0506, 0.1649, 0.9423], ["O", "4f", 0.1184, 0.1932, 0.5877], ["O", "4f", 0.1294, 0.0504, 0.9994], ["O", "4f", 0.1366, 0.0204, 0.367], ["O", "4f", 0.1608, 0.5962, 0.3977], ["O", "4f", 0.1625, 0.624, 0.7678], ["O", "4f", 0.3851, 0.1188, 0.7902], ["O", "4f", 0.4045, 0.5277, 0.1599], ["O", "4f", 0.44, 0.5535, 0.71], ["O", "4f", 0.4363, 0.1424, 0.363], ["O", "4f", 0.4862, 0.2029, 0.9361]], "relaxed_in": "r²SCAN+U (U = 1 eV on V)", "before_relaxation": {"source": "a calculated one from the Materials Project", "space_group": "P2_1/m", "cell": {"a": 5.287, "b": 26.639, "c": 6.533, "beta": 106.84}, "sites": [["V", "4f", 0.1097, 0.186, 0.2746], ["V", "4f", 0.1809, 0.048, 0.6906], ["V", "4f", 0.2054, 0.5988, 0.0871], ["P", "2e", 0.5362, 0.25, 0.0913], ["P", "4f", 0.2402, 0.168, 0.8036], ["P", "4f", 0.2906, 0.0232, 0.2043], ["P", "4f", 0.3306, 0.6087, 0.6204], ["O", "2e", 0.3441, 0.25, 0.2268], ["O", "2e", 0.831, 0.25, 0.2051], ["O", "4f", 0.0534, 0.1639, 0.9473], ["O", "4f", 0.1176, 0.1927, 0.5914], ["O", "4f", 0.1276, 0.0495, 0.9977], ["O", "4f", 0.1367, 0.0208, 0.3704], ["O", "4f", 0.1555, 0.5953, 0.3931], ["O", "4f", 0.1569, 0.6231, 0.7652], ["O", "4f", 0.3885, 0.1181, 0.7945], ["O", "4f", 0.4077, 0.5277, 0.1648], ["O", "4f", 0.4437, 0.5543, 0.7083], ["O", "4f", 0.4485, 0.1442, 0.3721], ["O", "4f", 0.4872, 0.2027, 0.9398]]}}, "values": {"formation_energy_eV_per_atom": -2.473, "energy_above_hull_meV_per_atom": 31, "band_gap_eV": 0.0, "states_at_fermi_level_per_eV_per_atom": 0.24, "unenhanced_sommerfeld_coefficient_mJ_per_K2_per_mol_of_atoms": 0.57, "density_g_per_cm3": 3.49, "volume_Å3_per_atom": 11.66, "magnetic_order": "antiferromagnetic", "kind_of_order_is_decided_in_this_method": false, "net_moment_μB_per_formula_unit": 0.0, "dimensions_of_bonding": 3, "is_polar": false, "nearest_neighbours_Å": {"P–O": 1.49, "V–O": 2.02}, "neighbours": {"V1 and V3": "6 O at 2.02 to 2.19 Å", "V2": "6 O at 2.10 to 2.38 Å [1 more O at 2.98 Å]", "P1, P2, P3 and P4": "4 O at 1.49 to 1.63 Å", "O1, O2, O3, O5, O7, O8, O9 and O10": "1 P at 1.51 to 1.54 Å and 2 V at 2.08 to 2.20 Å", "O4 and O12": "1 P at 1.49 Å and 1 V at 2.02 to 2.06 Å (P–O–V 140 to 166°)", "O6": "1 P at 1.52 Å and 2 V at 2.16 and 2.38 Å", "O11 and O13": "2 P at 1.56 to 1.63 Å (139 to 141° apart)"}, "shortest_distances_of_other_pairs_Å": {"V–V": 3.1}, "lowest_mixture_of_other_formulas": [{"formula": "VPO4", "space_group": "Cmcm", "share_of_atoms": 0.973, "formation_energy_eV_per_atom": -2.574, "structure_is_from": "the Materials Project"}, {"formula": "P", "share_of_atoms": 0.027}], "energy_above_that_mixture_meV_per_atom": 31}, "notes_on_the_results": {"notes": ["Through its 6 O, V1 shares edges with 2 V, and corners with 6 P. Through their 6 O, V2 and V3 each share edges with 3 V, and corners with 6 P. Through its 4 O, P1 shares corners with 4 V and 2 P (P–O–P 139°). Through their 4 O, P2 and P4 each share corners with 5 V and 1 P (P–O–P 139 to 141°). Through its 4 O, P3 shares corners with 6 V and 1 P (P–O–P 141°).", "No other structure of this formula was found to lie lower.", "The magnetic order is undecided, since the lowest states are too close to rank with confidence.", "Occupations of the d shells' natural orbitals, out of 1 for each spin, with U = 1 eV on V: V1, majority 0.99 × 2, 0.72, 0.15, 0.13 and minority 0.13, 0.12, 0.04 × 2, 0.03; V2, majority 0.99 × 2, 0.98, 0.13, 0.11 and minority 0.11, 0.09, 0.03 × 3; V3, majority 0.99, 0.98, 0.85, 0.14, 0.13 and minority 0.12, 0.11, 0.04 × 3.", "The electrons with a U may settle in several states, and this is the lowest that a search found in this cell.", "Its Fermi level lies about 0.1 eV below a gap of about 2.8 eV, with 2 holes between them for every 74 atoms. A functional without exact exchange, or a high symmetry, can spread out a carrier that the real crystal traps.", "The crystal comes out as a metal with its U, which suits insulators: a U favours moments, and an order of charges or orbitals that would open a gap can be missed."]}, "run_times": {"relaxation_and_ground_state": ["The learned potential PET-OMat, first guess at the structure, which DFT may not use (74 atoms): 25 s on 4 vCPUs (AMD EPYC).", "r²SCAN+U single point, 67 runs: from 25 s (74 atoms, 24 k-points, spin-polarised, light settings) to 12 min (148 atoms, 72 k-points, spin-polarised) on 16 vCPUs, summing to 2.1 h.", "r²SCAN+U single point (148 atoms, 12 k-points, spin-polarised, light settings): 3.0 min on 32 vCPUs (Intel Xeon).", "r²SCAN+U search for the lowest filling of the orbitals, 2 runs (74 atoms, 6 k-points, spin-polarised, light settings): 53 s to 4.9 min each on 16 vCPUs.", "r²SCAN+U relaxation, 4 runs (spin-polarised): from 1.9 min (74 atoms, 42 k-points, 7 steps) to 11 min (74 atoms, 48 k-points, 8 steps) on 16 vCPUs, summing to 21 min.", "r²SCAN+U single point, 2 runs (spin-polarised, light settings): 5.7 min (148 atoms, 12 k-points) and 7.7 min (74 atoms, 24 k-points) on 16 vCPUs.", "r²SCAN+U single point with band energies (74 atoms, 144 k-points, bands at 113 k-points, spin-polarised): 7.9 min on 16 vCPUs (AMD EPYC).", "Together these used 47 vCPU-hours."]}}